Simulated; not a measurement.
{"formula": "Au6GaAl3", "space_group": "P2_1/m", "property": "electric field gradients and quadrupole couplings", "method": {"name": "r²SCAN", "program": "dft", "known_error": "These runs use's own PAW data, which differ from the ground state's."}, "notes": ["The gradients are for atoms at rest. Vzz is the tensor's principal value of largest size. A coupling is the size of eQVzz/h, for the isotope's tabulated quadrupole moment Q (Stone, IAEA, INDC(NDS)-0833, 2021). A site's number counts its element's sites in the structure's order.", "Spin–orbit coupling is left out, which can move the gradients at and beside Au. In our tests it moved some heavy elements' by next to nothing, and Bi's in Bi₂Se₃ by over half."], "caution": "Some of these results are doubtful; see the notes after them.", "values": {"sites": {"Au1": {"Vzz_1e21_V_per_m2": 10.1, "asymmetry": 0.57, "Vzz_axis": "along b", "isotope": "197Au", "quadrupole_coupling_size_MHz": 133, "highest_NQR_line_MHz": 70.2}, "Au2": {"Vzz_1e21_V_per_m2": 9.7, "asymmetry": 0.67, "Vzz_axis": "along b", "isotope": "197Au", "quadrupole_coupling_size_MHz": 128, "highest_NQR_line_MHz": 68.7}, "Au3": {"Vzz_1e21_V_per_m2": -14.2, "asymmetry": 0.05, "Vzz_axis": "at 75° to its shortest bond (to Ga)", "isotope": "197Au", "quadrupole_coupling_size_MHz": 187, "highest_NQR_line_MHz": 93.7}, "Au4": {"Vzz_1e21_V_per_m2": -12.1, "asymmetry": 0.06, "Vzz_axis": "at 39° to its shortest bond (to Al)", "isotope": "197Au", "quadrupole_coupling_size_MHz": 161, "highest_NQR_line_MHz": 80.3}, "Au5": {"Vzz_1e21_V_per_m2": -17.6, "asymmetry": 0.46, "Vzz_axis": "at 48° to its shortest bond (to Al)", "isotope": "197Au", "quadrupole_coupling_size_MHz": 232, "highest_NQR_line_MHz": 120}, "Au6": {"Vzz_1e21_V_per_m2": -17.4, "asymmetry": 0.28, "Vzz_axis": "along c", "isotope": "197Au", "quadrupole_coupling_size_MHz": 230, "highest_NQR_line_MHz": 116}, "Ga": {"Vzz_1e21_V_per_m2": -2.5, "asymmetry": 0.75, "isotope": "69Ga", "quadrupole_coupling_size_MHz": 10.3, "highest_NQR_line_MHz": 5.62}, "Al1": {"Vzz_1e21_V_per_m2": -1.4, "asymmetry": 0.23, "isotope": "27Al", "quadrupole_coupling_size_MHz": 4.95, "highest_NQR_line_MHz": 1.47}, "Al2": {"Vzz_1e21_V_per_m2": -1.45, "asymmetry": 0.42, "isotope": "27Al", "quadrupole_coupling_size_MHz": 5.13, "highest_NQR_line_MHz": 1.49}, "Al3": {"Vzz_1e21_V_per_m2": -1.39, "asymmetry": 0.89, "isotope": "27Al", "quadrupole_coupling_size_MHz": 4.93, "highest_NQR_line_MHz": 1.33}}}, "structure": {"cell": {"a": 9.538, "b": 3.37, "c": 11.15, "beta": 104.02}, "sites": [["Au", "2e", 0.1267, 0.25, 0.2396], ["Au", "2e", 0.1246, 0.25, 0.88], ["Au", "2e", 0.194, 0.25, 0.5088], ["Au", "2e", 0.3716, 0.25, 0.1123], ["Au", "2e", 0.6301, 0.25, 0.6587], ["Au", "2e", 0.7316, 0.25, 0.2703], ["Ga", "2e", 0.996, 0.25, 0.6288], ["Al", "2e", 0.4172, 0.25, 0.8916], ["Al", "2e", 0.5669, 0.25, 0.42], ["Al", "2e", 0.8625, 0.25, 0.9407]], "relaxed_in": "r²SCAN", "starting_structure": "a calculated one from the Alexandria database"}, "ground_state": {"method": "r²SCAN", "program": "dft", "energy_above_hull_meV_per_atom": 51, "magnetic_order": "none"}, "notes_on_the_results": {"notes": ["By Löwdin's projections in the DFT code, Au3's d orbitals hold 9.63 electrons, and dxy + dx²−y² − (dxz + dyz)/2 − dz² is +0.01, with z along the axis of Vzz; Au5's d orbitals hold 9.64 electrons, and dxy + dx²−y² − (dxz + dyz)/2 − dz² is +0.06, with z along the axis of Vzz; Au6's d orbitals hold 9.65 electrons, and dxy + dx²−y² − (dxz + dyz)/2 − dz² is +0.02, with z along the axis of Vzz. These counts move charge from anions to cations, so they compare only between sites with like neighbours, and to about 0.03 electron. A positive imbalance makes Vzz more positive, but uneven p orbitals, which aren't counted, often outweigh it.", "The gradient at Au1, Au2, Au3, Au4, Au5 and Au6 is less sure than the known error says. Those of linear gold(I) were 11 to 38% too small, and those of square-planar gold(III) up to 1.9 mm/s off, most of all where the measured one is near zero.", "At Ga, Al1, Al2 and Al3, a coarser mesh of k-points may change the gradient by up to a quarter, or by 0.04 × 10²¹ V/m² where it is small.", "Where the asymmetry is near 1, Vzz's sign and axis say little."]}, "run_times": {"this_property": ["r²SCAN single point with electric field gradients (20 atoms, 520 k-points): 69 s on 16 vCPUs (Intel Xeon).", "r²SCAN single point with electric field gradients on a coarser k-mesh as a check (20 atoms, 264 k-points): 3.5 min on 4 vCPUs (Intel Xeon).", "r²SCAN single point (20 atoms, 240 k-points): 43 s on 16 vCPUs (Intel Xeon).", "Together these used 44 vCPU-minutes."]}}